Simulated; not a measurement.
{"formula": "RbNa2Tl3Cl6", "space_group": "C2/m", "property": "Bader charges", "method": {"name": "r²SCAN+rVV10, with Bader's analysis of the density", "program": "our DFT code", "known_error": "In our tests on over 100 crystals, our DFT code's and VASP's mean charges of an element differed by 0.01 e in the median, and by about 0.3 e at most, in perchlorates, where our DFT code's match a calculation with all the electrons."}, "notes": ["A Bader charge is not an oxidation state: in a salt it's usually smaller, and in an alloy it also counts how the atoms share the space.", "Our own script averages the atoms' charges, and gives any maximum of the density on a bond between two like atoms of a non-metal or metalloid to those atoms.", "The values leave out spin–orbit coupling.", "The remaining notes are on the crystal's structure and ground state.", "Without spin–orbit coupling, the gap in r²SCAN+rVV10 of a halide of Tl or Pb is typically about 10% too narrow.", "With spin–orbit coupling a gap in r²SCAN+rVV10 is usually too narrow, so it needn't be nearer the real one than the gap without."], "values": {"mean_charges_e": {"Rb": 0.84, "Na": 0.89, "Tl": 0.71, "Cl": -0.79}, "mean_basin_volumes_Å3": {"Rb": 26.7, "Na": 9.7, "Tl": 32.1, "Cl": 34.1}}, "structure": {"cell": {"a": 19.004, "b": 4.285, "c": 8.789, "beta": 104.22}, "sites": [["Rb", "2a", 0, 0, 0], ["Na", "4i", 0.3256, 0, 0.6586], ["Tl", "2c", 0, 0, 0.5], ["Tl", "4i", 0.3376, 0, 0.1777], ["Cl", "4i", 0.1771, 0, 0.1145], ["Cl", "4i", 0.1762, 0, 0.567], ["Cl", "4i", 0.4743, 0, 0.733]], "relaxed_in": "r²SCAN+rVV10", "starting_structure": "a calculated one from the Alexandria database"}, "ground_state": {"method": "r²SCAN+rVV10", "program": "our DFT code", "energy_above_hull_meV_per_atom": 44, "magnetic_order": "none"}, "run_times": {"this_property": ["Our DFT code, r²SCAN+rVV10 single point with Bader charges (12 atoms, 135 k-points): 13 s on 16 vCPUs (Intel Xeon)."]}}